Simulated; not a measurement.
{"formula": "FeAl2Si2", "space_group": "C2/m", "property": "orbital make-up of the electronic states", "method": {"name": "r²SCAN, with Löwdin's projections of the states", "program": "our DFT code", "known_error": "In our tests on 61 crystals, our DFT code and VASP agreed within 0.05 eV on a centre and 1 point on a share nine times in ten, but another choice of orbitals often changes a share by 10 to 60% of itself, and typically moves a centre by 0.1 eV, or by 0.3 for an early metal's d and 0.7 for a metal's p."}, "notes": ["Our DFT code projects the states on free atoms' orbitals, made orthogonal by Löwdin's method, and our own script averages over energy, so counts and shares are approximate.", "A shell's centre is the mean energy of the middle 80% of its filled states, over all its element's atoms, and its marks are the means around their 10% and 90% points. Its count includes its share of the bonds, so a formally empty shell has one too.", "Energies are from the Fermi level, and states are counted down to −12 eV, or −17 for Al 3p and Si 3p. A shell may have gaps between its marks, so its centre is a mean and needn't be a level. Weight in a distant band can pull a mark far out, and the centre too.", "Densities of states are of both spins, and are converged to about 5%, except beside narrow peaks and in dips. Those at the Fermi level are averaged over about 0.1 eV, so beside a steep edge they take in its tail.", "The rest of the states lies in shells that aren't named, such as most elements' outer s, or in no orbital, as between the atoms. Most metals' empty p shells aren't projected on, so their neighbours' counts and shares take in part of that weight.", "The remaining notes are on the crystal's structure and ground state.", "r²SCAN puts the magnetic metals Cr, Fe and Co too low in energy beside many of their compounds, so one that has been made can seem unstable, most of all where that element is among its competing phases."], "caution": "The crystal's structure or ground state is in some doubt; see the notes after the results.", "structure": {"cell": {"a": 8.459, "b": 3.655, "c": 11.554, "beta": 128.71}, "sites": [["Fe", "4i", 0.1187, 0, 0.3098], ["Al", "4i", 0.4271, 0, 0.8448], ["Al", "4i", 0.4095, 0, 0.3163], ["Si", "4i", 0.1942, 0, 0.9104], ["Si", "4i", 0.1787, 0, 0.5376]], "relaxed_in": "r²SCAN", "starting_structure": "a calculated one from the Alexandria database"}, "values": {"filled_shells": {"Fe 3d": {"electrons_per_atom": 7.3, "centre_eV": -1.92, "lower_mark_eV": -4.2, "upper_mark_eV": -0.6}, "Al 3p": {"electrons_per_atom": 2.0, "centre_eV": -5.02, "lower_mark_eV": -10.8, "upper_mark_eV": -1.3}, "Si 3p": {"electrons_per_atom": 2.9, "centre_eV": -4.56, "lower_mark_eV": -9.0, "upper_mark_eV": -1.2}}, "states_at_the_fermi_level_per_eV_per_atom": 0.26, "mean_states_per_eV_per_atom_in_ranges_from_the_fermi_level": {"−1.5 to 0 eV": 0.52, "−0.3 to 0 eV": 0.32, "0 to 0.3 eV": 0.22, "0 to 1.5 eV": 0.29}, "shares_at_the_fermi_level_percent": {"Fe 3d": 44, "Si 3p": 25, "Al 3p": 16, "the rest": 14}, "states_at_the_fermi_level_per_eV_per_atom_of_its_element": {"Fe 3d": 0.57, "Al 3p": 0.11, "Si 3p": 0.16}}, "ground_state": {"method": "r²SCAN", "program": "our DFT code", "energy_above_hull_meV_per_atom": 57, "magnetic_order": "none"}, "notes_on_the_results": {"notes": ["Within 1.5 eV of the Fermi level the density of states, per eV and atom and averaged over about 0.1 eV, is highest (0.89) at the lower end of that range. Within 1.5 eV of the Fermi level it is lowest (0.15) at +0.55 eV.", "The remaining notes are on the crystal's structure and ground state.", "The crystal's relaxation moved far from the starting structure."]}, "run_times": {"this_property": ["Our DFT code, r²SCAN single point with density of states (10 atoms, 484 k-points, 3,200-point k-mesh for the density of states): 4.1 min on 4 vCPUs (Intel Xeon)."]}}